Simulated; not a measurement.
{"formula": "CoP4O11", "space_group": "P2_1/c", "property": "magnetic ground state among collinear orders", "method": {"name": "r²SCAN+U (U = 2.3 eV on Co)", "program": "dft", "known_error": "On oxides and halides with a U in our tests, it told rightly whether a magnet has a net moment or is an antiferromagnet in 158 of 184, missed measured ordered moments by 0.3 μB on average, and gave an order to 10 of 11 that really have none. Its competing phases and elements may have used one too. Put on one zero, their energies agreed within 0.13 meV per atom in nine of ten, but about one magnetic run in fifty ended in another state."}, "notes": ["The moments are spins alone, and a site's is that within a sphere whose radius is about 0.4 of its atom's shortest bond.", "In our tests on oxides, the gap in r²SCAN with a U missed measured ones by 0.5 eV on average, and was about as often too wide as too narrow."], "caution": "Some of these results are doubtful; see the notes after them.", "values": {"magnetic_order": "ferromagnetic", "kind_of_order_is_decided_in_this_method": false, "net_moment_μB_per_formula_unit": 3.0, "magnetisation_T": 0.17, "site_moments_μB": {"Co": 2.66}, "list_of_orders": [{"order": "spins opposed in all of the Co–Co pairs at 5.37 Å, all at 5.45 Å and none at 7.12 Å", "energy_meV_per_magnetic_atom": -0.5}, {"order": "spins opposed in all of the Co–Co pairs at 5.37 Å, none at 5.45 Å and none at 7.12 Å", "energy_meV_per_magnetic_atom": -0.5}, {"order": "spins opposed in all of the Co–Co pairs at 5.37 Å, all at 5.45 Å and all at 7.12 Å", "energy_meV_per_magnetic_atom": -0.5}, {"order": "spins opposed in all of the Co–Co pairs at 5.37 Å, none at 5.45 Å and all at 7.12 Å", "energy_meV_per_magnetic_atom": -0.5}, {"order": "parallel spins", "energy_meV_per_magnetic_atom": 0}]}, "structure": {"cell": {"a": 5.374, "b": 22.308, "c": 7.461, "beta": 110.2}, "sites": [["Co", "4e", 0.0044, 0.1141, 0.3707], ["P", "4e", 0.3077, 0.072, 0.8118], ["P", "4e", 0.3219, 0.6783, 0.5522], ["P", "4e", 0.3957, 0.6955, 0.9654], ["P", "4e", 0.4019, 0.0355, 0.2061], ["O", "4e", 0.0733, 0.076, 0.6396], ["O", "4e", 0.0862, 0.655, 0.4031], ["O", "4e", 0.1914, 0.6825, 0.0499], ["O", "4e", 0.2192, 0.0454, 0.3108], ["O", "4e", 0.2324, 0.0451, 0.9793], ["O", "4e", 0.2538, 0.6943, 0.7337], ["O", "4e", 0.3409, 0.5658, 0.2524], ["O", "4e", 0.3519, 0.1632, 0.4856], ["O", "4e", 0.4289, 0.1357, 0.8837], ["O", "4e", 0.4473, 0.5369, 0.7036], ["O", "4e", 0.462, 0.7334, 0.4974]], "relaxed_in": "r²SCAN+U (U = 2.3 eV on Co)", "starting_structure": "a measured one from the Crystallography Open Database"}, "ground_state": {"method": "r²SCAN+U", "program": "dft", "energy_above_hull_meV_per_atom": 0}, "notes_on_the_results": {"notes": ["By their coarse meshes of k-points, the list's energies can be several meV off.", "The lowest orders that were compared lie within 1 meV per magnetic atom of each other, so in this method the crystal would order only below about 10 K, if at all, unless other pairs of spins couple more strongly.", "The magnetic order is undecided, since the lowest states are too close to rank with confidence. One of them has opposed spins and no net moment, and the values are for another.", "No state is clearly lower than this one, of those found from 14 collinear starts. The list's distances and energies, per Co, are from rougher runs with fewer k-points, on the structure relaxed from parallel spins. With the full k-points, and relaxed only where that promised a gain, the best other state lies 0.5 meV per Co lower. That is so slight that parallel spins are shown by convention. The gap depends on the order: in r²SCAN+U and on the same k-points, another state, with opposed spins and no net moment, has a gap that is 0.14 eV wider. The list leaves out further states, from −0.4 up.", "The electrons with a U may settle in several states, and this is the lowest that a search found in this cell."]}}